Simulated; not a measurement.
{"formula": "GeSi3", "space_group": "P-4m2", "property": "a dopant's or impurity's charge states, levels and formation energy", "of": {"defect": "Ce on Si's site", "site": ["Si", "2g", 0, 0.5, 0.2549]}, "series": ["Guests on Si's site in GeSi3 (P-4m2)", "Ce on Si's site in different crystals"], "results": {"r²SCAN": {"method": {"name": "r²SCAN supercell at one k-point, searched from several starting structures in PBEsol, corrected for its size, and set against HSE06's band edges, with the energies of the states that are stable or nearly so from a larger supercell of 96 atoms at four k-points", "program": "VASP 6.6.1 for the supercells and the alignment of the band edges, and our DFT code for the host's permittivities, gap in HSE06 and competing phases, with our own scripts for the search, the relaxations and the size correction", "known_error": "Levels of a 4f shell weren't checked against measurement. In r²SCAN, Eu's lay 1.1 and 2.9 eV nearer the valence band, in two crystals, than an empirical model of spectra puts them. For impurities of all sorts it missed our pass mark in Ge, since it lacked over a fifth of the levels and it often mistook the change from one guest to another: 29 levels were 24% of the gap off on average, and mostly too high. The tests of the method as it's run here weren't blind: the calculation, and our rules for which values count, were refined after results on those cases had been seen, though nothing was fitted to them. Formation energies were checked only for 8 interstitial 3d metals in Si, and were 0.43 eV (16%) from measured ones on average, and mostly too low.", "formation_energies": "They are VASP's, all lowered by 0.03 eV, which is our DFT code's difference from it on single points at a charge of +1, each with its own elements. That is because VASP's PAW files here are lighter."}, "values": {"host_band_gap_in_HSE06_eV": 0.92, "stable_charges": [1, 0, -1], "transition_levels": [{"charges": "+1/0", "above_valence_band_eV": 0.51, "below_conduction_band_eV": 0.41}, {"charges": "0/-1", "above_valence_band_eV": 0.61, "below_conduction_band_eV": 0.31}], "formation_energy_with_fermi_level_at_valence_band_top_eV": {"+2": 2.09, "+1": 1.69, "0": 2.2, "-1": 2.82, "-2": 4.26}, "formation_energy_with_fermi_level_in_mid_gap_eV": 2.16, "growth_for_these_energies": {"chemical_potentials_from_elements_at_0_K_eV": {"Ce": 0.0, "Si": 0.0}}, "unpaired_electrons": {"+1": 1, "0": null, "-1": 1}, "capture_of_a_carrier": {"check_of_the_relaxation_energy": {"method": "r²SCAN in VASP, on its own structures, corrected for each cell's size", "in_the_first_supercell_at_one_k_point_eV": 0.36, "in_96_atoms_with_four_k_points_eV": 0.28, "note": "If the defect's level is nearly degenerate, those four can hide a real Jahn–Teller distortion, and that cell's value may itself be too low."}, "charge_before": 0, "captures": "hole", "zero_phonon_line_eV": 0.51, "relaxation_energy_eV": 0.36, "mean_phonon_energy_meV": 12, "huang_rhys_factor": 28.6, "classical_barrier_to_nonradiative_capture_eV": 0.02, "emission_peak_if_radiative_eV": null, "emission_width_at_300_K_eV": null}}, "bader_charges": {"method": "Bader's partition of r²SCAN's density in our DFT code, on VASP's structures and spins, in units of e. They are usually much smaller than formal charges.", "doubt": "For this defect, or for many in silicon, our DFT code warned of the partition, or left some electrons in basins without a nucleus. So all these charges may be far off.", "by_the_cell's_charge": {"+1": {"guest": 1.39, "atom_that_it_replaces": 0.17, "nearest_neighbours": [{"element": "Ge", "count": 2, "mean_charge": -0.59, "in_the_perfect_crystal": -0.37}, {"element": "Si", "count": 3, "mean_charge": -0.16, "in_the_perfect_crystal": 0.08}]}, "0": {"guest": 1.39, "atom_that_it_replaces": 0.17, "nearest_neighbours": [{"element": "Ge", "count": 2, "mean_charge": -0.47, "in_the_perfect_crystal": -0.37}, {"element": "Si", "count": 4, "mean_charge": -0.12, "in_the_perfect_crystal": 0.1}]}, "−1": {"guest": 1.45, "atom_that_it_replaces": 0.17, "nearest_neighbours": [{"element": "Ge", "count": 2, "mean_charge": -0.34, "in_the_perfect_crystal": -0.37}, {"element": "Si", "count": 4, "mean_charge": -0.16, "in_the_perfect_crystal": 0.1}]}}}, "second_code": {"method": "Our DFT code repeated the stable states in r²SCAN as single points on VASP's structures and spins, with its own PAW files and its own energies of the elements. It then searched each for a lower electronic state, with the spin free and the atoms held. The structures, the band edges, any change in a larger supercell and any hydrogen-like estimate are taken from the first calculation, so those aren't checked.", "levels_above_valence_band": {"(+1/0)": {"VASP_eV": 0.51, "dft_eV": 0.52, "difference_as_percent_of_the_gap": 0.5}, "(0/−1)": {"VASP_eV": 0.61, "dft_eV": 0.61, "difference_as_percent_of_the_gap": -0.5}}, "formation_energy_from_the_elements_in_mid_gap": {"VASP_eV": 2.19, "dft_eV": 2.16, "difference_as_percent": -1.5}, "search_by_charge": {"+1": "It found no state more than 0.05 eV lower.", "0": "It found no state more than 0.05 eV lower.", "−1": "It found no state more than 0.05 eV lower."}}}, "HSE06": {"method": {"name": "HSE06 supercell at one k-point, with the atoms relaxed from where r²SCAN left them after a search in PBEsol, and corrected for its size, with r²SCAN's changes of energy in a larger supercell of 96 atoms at four k-points", "program": "Our DFT code, after the semilocal runs in VASP 6.6.1, with our own scripts for the search, the relaxations and the size correction", "known_error": "Levels of a 4f shell weren't checked against measurement. In r²SCAN, Eu's lay 1.1 and 2.9 eV nearer the valence band, in two crystals, than an empirical model of spectra puts them. For impurities of all sorts it missed our pass mark in Ge, since it lacked over a fifth of the levels and it often mistook the change from one guest to another: 30 levels were 24% of the gap off on average, and mostly too high. The tests of the method as it's run here weren't blind: the calculation, and our rules for which values count, were refined after results on those cases had been seen, though nothing was fitted to them."}, "values": {"host_band_gap_eV": 0.91, "stable_charges": [1, 0, -1], "transition_levels": [{"charges": "+1/0", "above_valence_band_eV": 0.43, "below_conduction_band_eV": 0.48}, {"charges": "0/-1", "above_valence_band_eV": 0.5, "below_conduction_band_eV": 0.41}], "capture_of_a_carrier": {"check_of_the_relaxation_energy": {"method": "r²SCAN in VASP, on its own structures, corrected for each cell's size", "in_the_first_supercell_at_one_k_point_eV": 0.16, "in_96_atoms_with_four_k_points_eV": 0.23}, "doubt": "In r²SCAN a larger supercell with four k-points makes the relaxation energy 44% higher. Neither cell's value is known to be right. This capture's own is the first cell's, so it and the distance, Huang–Rhys factor, barrier and emission that go with it can't be trusted. The zero-phonon line doesn't depend on it.", "charge_before": 1, "captures": "electron", "zero_phonon_line_eV": 0.48, "relaxation_energy_eV": 0.19, "mean_phonon_energy_meV": 18, "huang_rhys_factor": null, "classical_barrier_to_nonradiative_capture_eV": null, "emission_peak_if_radiative_eV": null, "emission_width_at_300_K_eV": null}}}, "DD-RSH-CAM": {"method": {"name": "DD-RSH-CAM supercell at one k-point, with the atoms relaxed from where r²SCAN left them after a search in PBEsol, and corrected for its size, with r²SCAN's changes of energy in a larger supercell of 96 atoms at four k-points", "program": "Our DFT code, after the semilocal runs in VASP 6.6.1, with our own scripts for the search, the relaxations and the size correction", "known_error": "Levels of a 4f shell weren't checked against measurement. In r²SCAN, Eu's lay 1.1 and 2.9 eV nearer the valence band, in two crystals, than an empirical model of spectra puts them. For impurities of all sorts it missed our pass mark in Ge, since it lacked over a fifth of the levels and it often mistook the change from one guest to another: 30 levels were 23% of the gap off on average, and mostly too high. The tests of the method as it's run here weren't blind: the calculation, and our rules for which values count, were refined after results on those cases had been seen, though nothing was fitted to them."}, "values": {"host_band_gap_eV": 0.86, "stable_charges": [1, 0, -1], "transition_levels": [{"charges": "+1/0", "above_valence_band_eV": 0.41, "below_conduction_band_eV": 0.46}, {"charges": "0/-1", "above_valence_band_eV": 0.48, "below_conduction_band_eV": 0.38}], "capture_of_a_carrier": {"check_of_the_relaxation_energy": {"method": "r²SCAN in VASP, on its own structures, corrected for each cell's size", "in_the_first_supercell_at_one_k_point_eV": 0.16, "in_96_atoms_with_four_k_points_eV": 0.23}, "doubt": "In r²SCAN a larger supercell with four k-points makes the relaxation energy 44% higher. Neither cell's value is known to be right. This capture's own is the first cell's, so it and the distance, Huang–Rhys factor, barrier and emission that go with it can't be trusted. The zero-phonon line doesn't depend on it.", "charge_before": 1, "captures": "electron", "zero_phonon_line_eV": 0.46, "relaxation_energy_eV": 0.17, "mean_phonon_energy_meV": null, "huang_rhys_factor": null, "classical_barrier_to_nonradiative_capture_eV": null, "emission_peak_if_radiative_eV": null, "emission_width_at_300_K_eV": null}}}}, "agreement": "The functionals r²SCAN, HSE06 and DD-RSH-CAM agree that this defect can turn positive (a donor level) or negative (an acceptor level), and that it is stable at a charge of +1, 0 and −1. A level counts here however deep it is, and needn't dope the crystal. Of the levels that can be compared, (0/−1) differs most: r²SCAN, HSE06 and DD-RSH-CAM put it 66%, 55% and 56% of the way up their gaps, and differ by 11% of the gap. These results aren't independent: the hybrids start from r²SCAN's structures and spins, or from each other's, and try no other charge, and r²SCAN takes HSE06's band edges.", "formation_energy_from_the_elements_in_mid_gap": {"about": "The guest comes from its element at 0 K, and any atom that it replaces returns to its own, so no compound limits their chemical potentials. The Fermi level is in the middle of HSE06's gap, and each method has its own lowest charge there. The elements have r²SCAN's structures and magnetic orders in each method, but for weak moments and moves worth under 0.05 eV, and any change that r²SCAN found in a larger supercell is added in each. Unless it's noted otherwise, the r²SCAN and rev-vdW-DF2 values are VASP's, shifted by our DFT code's difference from it on single points in r²SCAN. The HSE06 value comes from the same code and supercells as its levels, with no dispersion forces. The rev-vdW-DF2 value comes from single points in VASP on r²SCAN's structures and spins, at each charge within 0.5 eV of the lowest in r²SCAN. HSE06's and rev-vdW-DF2's formation energies haven't been checked against measurements. The charge in mid-gap is +1 in r²SCAN, 0 in HSE06, −1 in rev-vdW-DF2. HSE06's value rests on elemental Ce, and a hybrid is poorly suited to a metal with partly filled d bands.", "r²SCAN": {"program": "VASP, shifted towards our DFT code", "charge": 1, "energy_eV": 2.16}, "HSE06": {"program": "our DFT code", "charge": 0, "energy_eV": 1.57, "by_charge_with_fermi_level_at_valence_band_top_eV": {"+1": 1.14, "0": 1.57, "−1": 2.08}}, "rev-vdW-DF2": {"program": "VASP, shifted towards our DFT code", "charge": -1, "energy_eV": 2.38}, "agreement": {"on_the_sign": "they agree", "spread_eV": 0.81, "spread_as_percent_of_the_mean_size": 40}}, "explaining_quantities": {"about": "These are for the first supercell, and the charges that came out stable, except those whose energy is only an estimate. Each functional relaxes from the last one's structure, and stops once it's predicted to gain under 8 meV more (16 in r²SCAN, after its first step), so distances may be a few hundredths of an Å off its own minimum, or still the last one's. One k-point can split bonds that should be equal, by as much as 6% for a soft centre in a narrow gap, and so a splitting of that size doesn't show a real distortion. A guest's move off its site may be false too. Orbitals are Kohn–Sham ones at the supercell's one k-point, which misses the band edges, and count from that functional's own valence-band top with no correction for the cell's charge, so they aren't transition levels. The nearest atoms needn't all be bonded.", "host_band_edges_on_r²SCAN's_structure_with_the_mean_potentials_aligned": {"r²SCAN": {"valence_band_top_eV": 0.0, "conduction_band_bottom_eV": 0.57}, "HSE06": {"valence_band_top_eV": -0.23, "conduction_band_bottom_eV": 0.69}}, "host_static_permittivity_in_r²SCAN_principal_values": [12.4, 12.4, 12.4], "r²SCAN": {"moments_and_shares": "within VASP's atomic spheres", "nearest_atoms_of_the_replaced_atom_Å": {"Si": [2.36, 2.36], "Ge": [2.39, 2.39]}, "by_charge": {"+1": {"nearest_atoms_Å": {"Si": [2.73, 2.96, 3.31, 3.34, 3.34, 3.41], "Ge": [2.76, 2.94]}, "guest_off_its_site_Å": 1.02, "largest_move_of_a_host_atom_Å": 0.82, "the_cell's_moment_μB": 1, "moment_on_the_guest_μB": 0.91, "highest_filled_orbital": {"eV": -0.2, "percent_on_the_guest": 12}, "lowest_empty_orbital": {"eV": 0.55, "percent_on_the_guest": 85}}, "0": {"is_settled": false, "nearest_atoms_Å": {"Si": [2.76, 2.82, 3.05, 3.33], "Ge": [2.84, 3.02]}, "guest_off_its_site_Å": 1.03, "largest_move_of_a_host_atom_Å": 1.13, "the_cell's_moment_μB": 2, "moment_on_the_guest_μB": 1.01, "highest_filled_orbital": {"eV": 0.27, "percent_on_the_guest": 87}, "lowest_empty_orbital": {"eV": 0.51, "percent_on_the_guest": 15}}, "-1": {"nearest_atoms_Å": {"Si": [2.83, 2.85, 2.99, 3.41, 3.47, 3.53], "Ge": [2.96, 3.0]}, "guest_off_its_site_Å": 1.13, "largest_move_of_a_host_atom_Å": 1.52, "the_cell's_moment_μB": 1, "moment_on_the_guest_μB": 0.94, "highest_filled_orbital": {"eV": 0.21, "percent_on_the_guest": 93}, "lowest_empty_orbital": {"eV": 0.97, "percent_on_the_guest": 65}}}}, "HSE06": {"moments_and_shares": "Hirshfeld's and Voronoi's, in our DFT code", "nearest_atoms_of_the_replaced_atom_Å": {"Si": [2.36, 2.36], "Ge": [2.39, 2.39]}, "by_charge": {"+1": {"nearest_atoms_Å": {"Si": [2.75, 2.99, 3.31, 3.31, 3.33, 3.38], "Ge": [2.77, 2.97]}, "guest_off_its_site_Å": 1.05, "largest_move_of_a_host_atom_Å": 0.84, "the_cell's_moment_μB": 1, "moment_on_the_guest_μB": 0.99, "highest_filled_orbital": {"eV": -0.17, "percent_on_the_guest": 8}, "lowest_empty_orbital": {"eV": 0.93, "percent_on_the_guest": 6}}, "0": {"nearest_atoms_Å": {"Si": [2.77, 2.82, 3.09, 3.32], "Ge": [2.91, 3.02]}, "guest_off_its_site_Å": 1.02, "largest_move_of_a_host_atom_Å": 1.19, "the_cell's_moment_μB": 2, "moment_on_the_guest_μB": 1.1, "highest_filled_orbital": {"eV": 0.03, "percent_on_the_guest": 9}, "lowest_empty_orbital": {"eV": 0.77, "percent_on_the_guest": 7}}, "-1": {"nearest_atoms_Å": {"Si": [2.82, 2.84, 3.02, 3.42, 3.48], "Ge": [2.98, 3.02]}, "guest_off_its_site_Å": 1.11, "largest_move_of_a_host_atom_Å": 1.53, "the_cell's_moment_μB": 1, "moment_on_the_guest_μB": 1.0, "highest_filled_orbital": {"eV": 0.11, "percent_on_the_guest": 6}, "lowest_empty_orbital": {"eV": 1.4, "percent_on_the_guest": 12}}}}, "DD-RSH-CAM": {"moments_and_shares": "Hirshfeld's and Voronoi's, in our DFT code", "nearest_atoms_of_the_replaced_atom_Å": {"Si": [2.36, 2.36], "Ge": [2.39, 2.39]}, "by_charge": {"+1": {"nearest_atoms_Å": {"Si": [2.78, 2.98, 3.3, 3.31, 3.31, 3.36], "Ge": [2.8, 2.96]}, "guest_off_its_site_Å": 1.07, "largest_move_of_a_host_atom_Å": 0.87, "the_cell's_moment_μB": 1, "moment_on_the_guest_μB": 1.01, "highest_filled_orbital": {"eV": -0.19, "percent_on_the_guest": 7}, "lowest_empty_orbital": {"eV": 0.93, "percent_on_the_guest": 5}}, "0": {"nearest_atoms_Å": {"Si": [2.79, 2.87, 3.04, 3.31, 3.46], "Ge": [2.91, 3.03]}, "guest_off_its_site_Å": 1.11, "largest_move_of_a_host_atom_Å": 1.3, "the_cell's_moment_μB": 2, "moment_on_the_guest_μB": 1.11, "highest_filled_orbital": {"eV": 0.03, "percent_on_the_guest": 7}, "lowest_empty_orbital": {"eV": 0.71, "percent_on_the_guest": 6}}, "-1": {"nearest_atoms_Å": {"Si": [2.82, 2.85, 3.02, 3.42, 3.48, 3.51, 3.52], "Ge": [3.0, 3.03]}, "guest_off_its_site_Å": 1.12, "largest_move_of_a_host_atom_Å": 1.56, "the_cell's_moment_μB": 1, "moment_on_the_guest_μB": 1.02, "highest_filled_orbital": {"eV": 0.08, "percent_on_the_guest": 6}, "lowest_empty_orbital": {"eV": 1.33, "percent_on_the_guest": 12}}}}}, "structure": {"host": {"relaxed_in": "r²SCAN", "relaxed_by": "our DFT code", "cell": {"a": 3.886, "c": 5.493}, "sites": [["Ge", "1a", 0, 0, 0], ["Si", "1c", 0.5, 0.5, 0.5], ["Si", "2g", 0, 0.5, 0.2549]], "starting_structure": "an ordered model of a disordered alloy, made by putting other elements into a structure from the Materials Project or the Crystallography Open Database and relaxing it with the learned potential PET-OMat"}, "defect_in_r²SCAN": {"supercell_vectors_Å": [[-3.886, -7.771, -5.493], [3.886, -7.771, 5.493], [-7.771, 3.886, 5.493]], "the_16_nearest_atoms_from_the_guest_by_charge_Å": {"+1": [["Si", -1.83, -0.84, 1.84], ["Ge", 0.88, 1.78, -1.91], ["Ge", 0.72, -2.51, -1.36], ["Si", 2.59, -0.68, 1.27], ["Si", -1.27, 1.24, 2.79], ["Si", 0.75, 3.25, -0.04], ["Si", -3.26, -0.76, -0.02], ["Si", -1.23, 1.26, -2.91], ["Si", -1.21, 3.12, 1.32], ["Ge", -3.12, 1.23, -1.4], ["Si", 2.71, 1.22, 2.63], ["Si", -1.18, -2.69, -2.82], ["Si", -1.21, -2.83, 2.78], ["Ge", 0.78, 1.24, 4.05], ["Si", 2.87, 1.25, -2.97], ["Si", 2.68, 3.17, 1.31]], "0, not settled": [["Si", -2.04, -1.18, 1.43], ["Si", 2.25, -1.08, 1.32], ["Ge", 0.2, 1.84, -2.15], ["Ge", 0.13, -2.68, -1.39], ["Si", 0.17, 3.04, -0.04], ["Si", -1.84, 0.86, 2.63], ["Si", 2.17, 0.9, 2.59], ["Si", -1.8, 2.82, 1.27], ["Si", -1.84, 0.93, -2.96], ["Si", 2.11, 2.86, 1.27], ["Si", 2.22, 0.93, -2.97], ["Si", -3.8, -1.04, -0.07], ["Ge", 0.18, 0.93, 3.96], ["Ge", -3.72, 0.92, -1.45], ["Si", 4.11, -1.02, -0.05], ["Ge", 4.08, 0.93, -1.45]], "-1": [["Si", 2.0, 1.23, 1.57], ["Si", -2.07, 1.23, 1.52], ["Ge", -0.04, -2.07, -2.12], ["Si", -0.02, -2.98, 0.21], ["Ge", -0.05, 2.76, -1.17], ["Si", 1.95, -0.76, -2.69], ["Si", -2.03, -0.82, -2.69], ["Si", 1.96, -0.77, 2.84], ["Si", -2.0, -0.76, 2.84], ["Si", 1.93, -2.75, 1.52], ["Si", -1.97, -2.75, 1.52], ["Si", 3.89, 1.16, 0.22], ["Ge", 3.83, -0.78, -1.18], ["Si", -3.96, 1.12, 0.15], ["Ge", -3.92, -0.83, -1.23], ["Ge", -0.02, -0.81, 4.22]]}}}, "notes": {"on all the methods": ["Charges from +2 to −4 were calculated, in a supercell of 48 atoms whose images lie 10.3 Å apart. There, at one mean-value k-point, away from Γ, VASP relaxed 149 defect structures with PBEsol, and then, with r²SCAN, the best at each charge that the defect held. A relaxation stops, often at its first step in the second functional, once it is predicted to gain under 4 meV more in the first or 8 meV in the second (16 after its first step), and that gain is counted. One that runs out of steps may have up to 50 meV left. The size correction (after Kumagai and Oba) uses a static permittivity of 12.4. Of the structures in PBEsol, 60 began from random distortions on the reported site, at charges of +2, +1, 0, −1 and −2. Where PBEsol left other forms near the best there, the lowest few were relaxed in r²SCAN too. Last, six in PBEsol began from the best structure of a nearby charge. That stage, with its finds carried to nearby charges, lowered the first supercell's own state by 0.24 eV at +1 and 0.13 eV at −1. Since the first supercell's size can decide between close structures, six more of them, at charges of +1, 0 and −1, were relaxed in r²SCAN in a larger one too. No clearly lower state came of that. Each of two sites of Si had its own search through the charges. The numbers here are for the site Si2, on which the defect costs least in r²SCAN, to within 0.1 eV, in mid-gap.", "The levels on the other site are only for information, and are from r²SCAN's energies in the first supercell, counted from HSE06's valence-band top. On Si1 it costs 0.21 eV more in mid-gap, and has (+1/−1) at 0.63 eV.", "An electron that might trap itself beside it wasn't sought.", "Only the nearest neighbours are listed, so longer bonds may be left out.", "An element's sites are numbered in the order in which the structure lists them.", "Every value leaves out spin–orbit coupling, which in r²SCAN narrows the host's gap by 0.04 eV (7%).", "The host was relaxed with its symmetry kept. On a coarser k-mesh that both codes took, VASP's gap with the supercell's PAW files differs from our DFT code's in HSE06 by +0.010 eV (+1.1%), and in DD-RSH-CAM by +0.031 eV (+3.5%).", "DD-RSH-CAM's share of exact exchange comes from the electronic permittivity in r²SCAN, and wasn't made self-consistent. Fitted to the screening in the random-phase approximation on r²SCAN's bands, its inverse range is 1.23 Å⁻¹.", "The search can still miss a lower structure. In 91 settled defects of a random sample, twelve further random starting structures at each charge that they held lowered the least energy at some Fermi level by over 0.1 eV in 11, in r²SCAN's first supercell. The median of those falls was 0.4 eV (17% of the gap), and the largest 1.9 eV. Counting unstable charges too, 27 of 424 states fell by over 0.1 eV. This record's values include no such further random structures.", "At a charge of +1 and −1, the stage with random starts replaced the search's earlier state, for a gain of under 0.5 eV. That earlier state may not have gone on to any larger supercell or hybrid, where it could be the lower. ", "To scale any error here, 0.1 eV is 11% of this crystal's gap in HSE06. The tests and other runs of ours that the methods' notes cite mostly used earlier builds of the programs."], "on r²SCAN": ["Aligned by the mean electrostatic potential, HSE06's valence-band top lies 0.23 eV below r²SCAN's, and its conduction-band bottom 0.12 eV above r²SCAN's, whose gap is 0.57 eV with the supercell's settings. Unless it is said below, a deep level stays put while those edges move, so its depth changes by that edge's shift.", "With r²SCAN, VASP also relaxed the states that are stable or nearly so in a larger supercell, of 96 atoms whose images lie 13.5 Å apart, and corrected them likewise. That changed their energies by +0.25 eV at +1, +0.17 eV at 0 and +0.19 eV at −1. In that cell they and the perfect crystal were last relaxed with four k-points in place of one, which by itself changed their energies by up to 0.19 eV. The results include those changes, while the structures and the relaxation that follows a capture are the first cell's. Any other charge takes the change of the nearest one that was repeated. Counting from the valence-band top, the first cell alone gave (+1/0) at 0.59 eV; (0/−1) at 0.59 eV. A still larger cell might move the formation energy by up to as much again, either way.", "At a charge of 0, with two unpaired electrons and 70% of the atoms' spin on one Ce, it has 4 Si at 2.76 to 3.33 Å and 2 Ge at 2.84 to 3.02 Å, where Si had 2 Si at 2.36 Å and 2 Ge at 2.39 Å, and lies 1.0 Å off the site, and one Ge atom has moved 1.1 Å away from the defect's site. At a charge of −1, with one unpaired electron and 96% of the atoms' spin on one Ce, it has 4 Si at 2.83 to 3.41 Å and 2 Ge at 2.96 to 3.00 Å, where Si had 2 Si at 2.36 Å and 2 Ge at 2.39 Å, and lies 1.1 Å off the site, and one Ge atom has moved 1.5 Å away from the defect's site. At a charge of +1, with one unpaired electron and 91% of the atoms' spin on one Ce, it has 3 Si at 2.73 to 3.31 Å and 2 Ge at 2.76 to 2.94 Å, where Si had 2 Si at 2.36 Å and 2 Ge at 2.39 Å, and lies 1.0 Å off the site, and one Si atom has moved 0.8 Å away from the defect's site.", "At a charge of +2 it or the atoms near it can rearrange, but the best such structure that was found misses being stable by 0.40 eV where it comes nearest: it has 6 Si at 2.70 to 3.29 Å and 2 Ge at 2.77 to 3.25 Å, where Si had 2 Si at 2.36 Å and 2 Ge at 2.39 Å (of which 1 Ge is now 3.55 Å away), and lies 1.5 Å off the site.", "At a charge of 0 the defect can capture a hole from the valence-band top, which frees 0.51 eV. The atoms then move, by 8.9 amu^½ Å in mass-weighted distance, and give 0.36 eV to phonons, so the emission peaks at 0.15 eV. By the forces that set off that motion, the phonons' mean energy is 12 meV, and so the Huang–Rhys factor is 29. That makes the band 0.16 eV wide at half its height in the cold, and 0.32 eV at 300 K. The two states' parabolas cross 0.02 eV up, which is the classical barrier to capture without light. Any error in HSE06's gap passes into these energies. Stiff modes rule the phonons' mean energy, so the Huang–Rhys factor is a lower bound. This isn't the light of a transition within Ce's own d or f shells, which wasn't calculated. By these energies so much of what the capture frees goes to phonons that it would hardly give light, so its peak and width are only for information. In our tests of an earlier version of this method in GaN, emission peaks were 0.15 to 0.9 eV too low, or 4 to 26% of its gap.", "Where Ce has a partly filled d or f shell, its levels are less sure, since r²SCAN misplaces such a shell. The spin isn't settled, since in the first supercell, with no unpaired electrons the charge of 0 lies only about 0.02 eV higher than with two. Spin–orbit coupling is left out, though it is strong in the f shell of Ce.", "With the Fermi level at the valence-band top, the formation energy is 6.04 eV at a charge of −3 and 8.12 eV at −4. By these runs those charges are never stable, and in a larger cell the defect may not keep them.", "The supercell's shape and volume were held, and the strain around this Ce reaches its images, so the formation energies may be too high or too low.", "The charge 0 is stable by only 0.05 eV, which is within this method's error, so it may not be stable at all.", "The formation energies count from the elements at 0 K, and not from a real growth, since a compound that limits that is held out so that predictions can be checked on it. So they don't tell how readily the defect forms, and may be below zero."], "on HSE06": ["Our DFT code then relaxed the perfect cell and nine of the defect's structures in HSE06, on the same lattice. The perfect cell's atoms hardly moved. The valence-band top and the gap of 0.91 eV are HSE06's by our DFT code for the crystal's own cell, whose atoms were relaxed likewise, but on a k-mesh and with its symmetry kept. That narrowed the gap by 0.01 eV.", "At each structure's end our DFT code searched for a lower electronic state, with the net spin free. The atoms were held in that search, so it can miss a state that is lower only once they have moved. For the states that count it found none more than 0.03 eV lower.", "With r²SCAN, VASP also relaxed the states that are stable or nearly so in a larger supercell, of 96 atoms whose images lie 13.5 Å apart, and corrected them likewise. That changed their energies by +0.25 eV at +1, +0.17 eV at 0 and +0.19 eV at −1. In that cell they and the perfect crystal were last relaxed with four k-points in place of one, which by itself changed their energies by up to 0.19 eV. HSE06 wasn't run in that cell, and its energies at those charges are given the same changes. Any other charge takes the change of the nearest one that was repeated.", "As the Fermi level rises through the gap, the defect's charge goes from +1 to 0, then −1. (+1/0) lies 0.43 eV above the valence-band top and 0.48 eV below the conduction-band bottom. (0/−1) lies 0.50 eV above the valence-band top and 0.41 eV below the conduction-band bottom.", "Counting from the valence-band top, the study from r²SCAN's energies, in HSE06's gap of 0.92 eV on r²SCAN's structure, has (+1/0) at 0.51 eV; (0/−1) at 0.61 eV.", "At a charge of 0, with two unpaired electrons and 55% of the atoms' spin on one Ce, it has 4 Si at 2.77 to 3.32 Å and 2 Ge at 2.91 to 3.02 Å, where Si had 2 Si at 2.36 Å and 2 Ge at 2.39 Å, and lies 1.0 Å off the site, and one Ge atom has moved 1.2 Å away from the defect's site. At a charge of +1, with one unpaired electron and 95% of the atoms' spin on one Ce, it has 5 Si at 2.75 to 3.33 Å and 2 Ge at 2.77 to 2.97 Å, where Si had 2 Si at 2.36 Å and 2 Ge at 2.39 Å, and lies 1.1 Å off the site, and one Si atom has moved 0.8 Å away from the defect's site. At a charge of −1, with one unpaired electron and 97% of the atoms' spin on one Ce, it has 4 Si at 2.82 to 3.42 Å and 2 Ge at 2.98 to 3.02 Å, where Si had 2 Si at 2.36 Å and 2 Ge at 2.39 Å, and lies 1.1 Å off the site, and one Ge atom has moved 1.5 Å away from the defect's site.", "The defect's own relaxation in HSE06 gained 0.01 eV at +2, 0.01 eV at +1, 0.02 eV at 0, 0.01 eV at −1, 0.03 eV at −2, 0.06 eV at −3 and 0.07 eV at −4.", "At a charge of +1 the defect can capture an electron from the conduction-band bottom, which frees 0.48 eV. The atoms then move, by 9.1 amu^½ Å in mass-weighted distance, and give 0.19 eV to phonons. By the forces that set off that motion, the phonons' mean energy is 18 meV. Any error in HSE06's gap passes into these energies. This isn't the light of a transition within Ce's own d or f shells, which wasn't calculated. This hybrid's light, as it's calculated here, wasn't checked against measurement. In r²SCAN a larger supercell with four k-points makes the relaxation energy 44% higher. Neither cell's value is known to be right. This capture's own is the first cell's, so it and the distance, Huang–Rhys factor, barrier and emission that go with it can't be trusted. The zero-phonon line doesn't depend on it.", "Where Ce has a partly filled d or f shell, its levels are less sure, since its starting structures and spins come from semilocal functionals, and a hybrid too can misplace such a shell. Spin–orbit coupling is left out, though it is strong in the f shell of Ce.", "The charge 0 is stable by only 0.04 eV, which is within this method's error, so it may not be stable at all."], "on DD-RSH-CAM": ["Our DFT code then relaxed the perfect cell and nine of the defect's structures in DD-RSH-CAM, on the same lattice. The perfect cell's atoms hardly moved. The valence-band top and the gap of 0.86 eV are DD-RSH-CAM's by our DFT code for the crystal's own cell, whose atoms were relaxed likewise, but on a k-mesh and with its symmetry kept. That narrowed the gap by 0.03 eV. DD-RSH-CAM's share of exact exchange falls from 100% at short range to 8% at long range, which is the inverse of the crystal's electronic permittivity, and is half way between at 0.4 Å.", "At each structure's end our DFT code searched for a lower electronic state, with the net spin free. The atoms were held in that search, so it can miss a state that is lower only once they have moved. For the states that count it found none more than 0.03 eV lower.", "With r²SCAN, VASP also relaxed the states that are stable or nearly so in a larger supercell, of 96 atoms whose images lie 13.5 Å apart, and corrected them likewise. That changed their energies by +0.25 eV at +1, +0.17 eV at 0 and +0.19 eV at −1. In that cell they and the perfect crystal were last relaxed with four k-points in place of one, which by itself changed their energies by up to 0.19 eV. DD-RSH-CAM wasn't run in that cell, and its energies at those charges are given the same changes. Any other charge takes the change of the nearest one that was repeated.", "As the Fermi level rises through the gap, the defect's charge goes from +1 to 0, then −1. (+1/0) lies 0.41 eV above the valence-band top and 0.46 eV below the conduction-band bottom. (0/−1) lies 0.48 eV above the valence-band top and 0.38 eV below the conduction-band bottom.", "Counting from the valence-band top, the study from r²SCAN's energies, in HSE06's gap of 0.9 eV, has (+1/0) at 0.51 eV; (0/−1) at 0.61 eV. That puts (+1/0) 0.41 eV and (0/−1) 0.31 eV below HSE06's conduction-band bottom.", "At a charge of 0, with two unpaired electrons and 55% of the atoms' spin on one Ce, it has 4 Si at 2.79 to 3.31 Å and 2 Ge at 2.91 to 3.03 Å, where Si had 2 Si at 2.36 Å and 2 Ge at 2.39 Å, and lies 1.1 Å off the site, and one Ge atom has moved 1.3 Å away from the defect's site. At a charge of +1, with one unpaired electron and 97% of the atoms' spin on one Ce, it has 6 Si at 2.78 to 3.36 Å and 2 Ge at 2.80 to 2.96 Å, where Si had 2 Si at 2.36 Å and 2 Ge at 2.39 Å, and lies 1.1 Å off the site, and one Si atom has moved 0.9 Å away from the defect's site. At a charge of −1, with one unpaired electron and 98% of the atoms' spin on one Ce, it has 4 Si at 2.82 to 3.42 Å and 2 Ge at 3.01 Å, where Si had 2 Si at 2.36 Å and 2 Ge at 2.39 Å, and lies 1.1 Å off the site, and one Ge atom has moved 1.6 Å away from the defect's site.", "In DD-RSH-CAM some of the charge is in a band at a charge of −3 and −4, so those are left out.", "The defect's own relaxation in DD-RSH-CAM gained 0.03 eV at +2, 0.03 eV at +1, 0.06 eV at 0, 0.02 eV at −1 and 0.04 eV at −2.", "At a charge of +1 the defect can capture an electron from the conduction-band bottom, which frees 0.46 eV. The atoms then move, by 8.8 amu^½ Å in mass-weighted distance, and give 0.17 eV to phonons. Any error in DD-RSH-CAM's gap passes into these energies. So this capture's relaxation probably includes a step from one well to another, which one pair of parabolas doesn't describe, and no phonon energy, Huang–Rhys factor, barrier or width is given. This isn't the light of a transition within Ce's own d or f shells, which wasn't calculated. This hybrid's light, as it's calculated here, wasn't checked against measurement. In r²SCAN a larger supercell with four k-points makes the relaxation energy 44% higher. Neither cell's value is known to be right. This capture's own is the first cell's, so it and the distance, Huang–Rhys factor, barrier and emission that go with it can't be trusted. The zero-phonon line doesn't depend on it.", "Where Ce has a partly filled d or f shell, its levels are less sure, since its starting structures and spins come from semilocal functionals, and a hybrid too can misplace such a shell. Spin–orbit coupling is left out, though it is strong in the f shell of Ce.", "The charge 0 is stable by only 0.04 eV, which is within this method's error, so it may not be stable at all."]}, "run_times": ["HSE06 single point, with a search for lower states, in our DFT code, 2 runs (48 atoms): 65 to 758 s each on 8 vCPUs (AMD EPYC, Intel Xeon).", "HSE06 relaxation, with a search for lower states, in our DFT code, 10 runs (48 atoms): 29 to 1,199 s each on 8 vCPUs (AMD EPYC, Intel Xeon).", "HSE06 band edges of the host in our DFT code (4 atoms): 4 s on 16 vCPUs (AMD EPYC).", "HSE06 relaxation of the host's own cell in our DFT code (4 atoms): 11 s on 8 vCPUs (Intel Xeon).", "HSE06 band edges of the host in our DFT code (4 atoms): 14 s on 8 vCPUs (Intel Xeon).", "DD-RSH-CAM single point, with a search for lower states, in our DFT code, 2 runs (48 atoms): 68 to 1,407 s each on 8 vCPUs (AMD EPYC, Intel Xeon).", "DD-RSH-CAM relaxation, with a search for lower states, in our DFT code, 10 runs (48 atoms): 33 to 3,927 s each on 8 vCPUs (AMD EPYC, Intel Xeon).", "DD-RSH-CAM band edges of the host in our DFT code (4 atoms): 4 s on 16 vCPUs (AMD EPYC).", "DD-RSH-CAM relaxation of the host's own cell in our DFT code (4 atoms): 11 s on 8 vCPUs (AMD EPYC).", "DD-RSH-CAM band edges of the host in our DFT code (4 atoms): 12 s on 8 vCPUs (Intel Xeon).", "HSE06 single point of a reference in our DFT code, 2 runs (1 to 2 atoms): 7 to 15 s each on 8 vCPUs (AMD EPYC).", "r²SCAN single point, with a search for lower states, in our DFT code, 4 runs (48 atoms): 25 to 215 s each on 8 vCPUs (AMD EPYC, Intel Xeon).", "r²SCAN single point of a reference in our DFT code, 2 runs (1 to 2 atoms): 2 to 9 s each on 8 vCPUs (AMD EPYC, Intel Xeon)."]}